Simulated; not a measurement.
{"material": "amorphous Zn₄₀Si₃₆B₂₄ oxide", "family": "silicate glasses and oxynitrides", "design": {"base": "Si", "second": "Zn", "second_percent": 40, "third": "B", "third_percent": 24, "fourth": null, "fourth_percent": 0, "nitrogen": 0}, "nominal_atomic_percent": {"B": 9.68, "O": 59.68, "Si": 14.52, "Zn": 16.13}, "method": "One cell of this glass, which learned potentials quenched from the melt and DFT then relaxed. One cell's values scatter about the glass's. Springs kept the hot anions from pairing. So fast a quench leaves more disorder than a real glass has, and the composition may really crystallise or unmix. VASP then calculated the cells in r²SCAN+rVV10 at one k-point, without spin. A cell counts as relaxed if no force is over 0.15 eV/Å. A learned potential proposes how the ions follow a strain or a field, and directions in which it slides are pinned. That can leave one cell's modulus a fifth too high. The moduli are Voigt's averages, an upper bound. Neighbours are counted within 1.32 times the cation's usual distance to its three nearest anions, and their means are over the cations. The mean bond length averages each kind of bond's median. The formation energy is from the elements' crystals and molecules, whose runs had their own cutoff and k-meshes, with no correction. The electrons' responses are plain r²SCAN's. The spectrum is of independent electrons on a finer mesh, with the empty bands raised by HSE06's shift. Tauc's line is fitted where α is 30,000 to 200,000 per cm, and no gap is given where it ends well below the cells' lowest transitions. The index is at 633 nm, from ε∞ in a finite field, with that spectrum's dispersion.", "check_against_measurements": {"summary": "Against measurements on dense films and bulk glasses of oxides and oxynitrides, this method's mean error, and its root-mean-square error in a change, were: density 1% low and 5% (45 cases); Young's modulus 18% low and 21% (29 cases); index 1% high and 3% (34 cases); dielectric constant κ 3% low and 37% (76 cases); Tauc gap 13% low and 23% (31 cases, and 1 with no value). Over amorphous materials of all sorts, they were 1% high and 2% for 50 bond lengths, and 1% high and 13% for 53 coordination numbers. No formation energy or thermal conductivity was compared.", "properties": {"density": {"bar": "met", "least_change_taken_as_resolved": "12%"}, "Young's modulus": {"bar": "missed, with an error in a change of 21% (23% among films), against a bar of 11% and 64% for predicting no change", "least_change_taken_as_resolved": "26%"}, "refractive index": {"bar": "missed, with an error in a change of 4.1% among films, against a bar of 3.5% and 19% for predicting no change", "least_change_taken_as_resolved": "7%"}, "dielectric constant κ": {"bar": "missed, with an error in a change of 37% (45% among films), against a bar of 15% and 90% for predicting no change", "least_change_taken_as_resolved": "57%"}, "Tauc gap": {"bar": "missed, with an error in a change of 23%, against a bar of 9% and 39% for predicting no change", "least_change_taken_as_resolved": "26%"}, "mean bond length": {"bar": "missed, with an error in a change of 2.7% among films, against a bar of 2% and 22% for predicting no change", "least_change_taken_as_resolved": "4%"}, "mean coordination number": {"bar": "missed, with an error in a change of 13% (15% among films), against a bar of 10% and 69% for predicting no change", "least_change_taken_as_resolved": "17%"}}}, "atoms_in_the_cell": {"B": 10, "O": 62, "Si": 15, "Zn": 17}, "density_g_per_cm3": 3.347, "youngs_modulus_gpa": 67.857, "mean_coordination": 3.786, "mean_bond_length_angstrom": 1.728, "formation_energy_ev_per_atom": -2.408, "static_dielectric_constant": 6.508, "refractive_index": 1.632, "bulk_modulus_gpa": 57.944, "shear_modulus_gpa": 26.003, "electronic_dielectric_constant": 2.621, "hse06_gap_between_levels_at_gamma_ev": 5.023, "failures": [], "structure_from_the_learned_potential": {"cubic_cell_side_angstrom": 11.024, "positions_angstrom": {"B": [[6.549, 4.01, 0.459], [4.642, 10.842, 8.711], [1.436, 7.321, 7.132], [7.55, 8.316, 2.12], [4.551, 10.497, 2.196], [8.097, 8.561, 10.704], [2.333, 0.076, 2.954], [2.993, 3.008, 3.765], [1.909, 0.266, 5.369], [6.387, 6.458, 3.205]], "O": [[3.841, 6.779, 0.95], [1.396, 1.01, 9.707], [4.307, 3.028, 4.119], [5.676, 7.265, 4.069], [7.155, 1.344, 10.042], [10.365, 9.788, 3.127], [5.728, 7.505, 9.62], [1.548, 8.102, 3.089], [3.628, 10.718, 3.212], [9.108, 2.494, 5.541], [4.416, 8.759, 5.787], [10.074, 1.688, 3.228], [0.361, 3.284, 6.79], [6.222, 2.478, 7.809], [4.526, 9.279, 1.578], [0.873, 4.518, 2.439], [3.672, 10.268, 7.956], [5.788, 3.033, 1.035], [9.115, 7.703, 7.849], [5.938, 5.115, 8.284], [8.739, 7.368, 10.476], [10.157, 5.612, 9.232], [2.553, 8.964, 10.454], [7.049, 7.048, 2.147], [3.766, 5.769, 9.555], [1.898, 1.235, 6.312], [0.665, 2.614, 0.682], [1.49, 6.001, 7.411], [7.887, 9.427, 9.663], [0.336, 8.834, 0.849], [4.441, 6.044, 5.954], [8.46, 0.784, 7.969], [9.251, 8.558, 5.302], [2.68, 2.722, 2.457], [5.905, 10.95, 8.146], [9.776, 5.92, 6.06], [9.991, 7.397, 2.555], [5.968, 5.085, 10.859], [10.299, 2.651, 9.421], [7.748, 9.058, 3.24], [7.94, 4.001, 0.56], [6.413, 5.104, 3.338], [5.389, 0.481, 1.883], [8.605, 0.027, 4.641], [0.363, 7.936, 6.563], [2.191, 10.024, 5.735], [6.602, 7.613, 6.608], [7.742, 8.959, 0.923], [1.494, 6.587, 10.873], [2.561, 8.033, 7.437], [10.169, 0.631, 0.106], [6.844, 4.298, 5.985], [3.104, 3.508, 7.071], [0.082, 8.15, 9.421], [2.673, 4.342, 0.427], [9.442, 4.421, 3.595], [1.932, 3.25, 4.664], [7.461, 2.211, 3.454], [4.385, 0.175, 10.014], [1.761, 0.062, 1.722], [8.375, 3.927, 8.088], [1.609, 0.529, 4.046]], "Si": [[0.139, 8.474, 2.431], [9.837, 7.502, 6.359], [5.435, 5.901, 9.595], [1.702, 3.567, 1.449], [6.853, 3.963, 7.56], [8.998, 9.592, 4.092], [1.867, 2.86, 6.349], [3.236, 9.317, 6.727], [6.954, 1.167, 8.432], [2.936, 5.859, 11.003], [9.804, 7.176, 9.257], [8.764, 1.598, 4.231], [0.168, 1.725, 10.399], [5.325, 7.409, 5.681], [1.157, 8.171, 10.639]], "Zn": [[10.844, 0.46, 1.953], [0.033, 3.237, 3.85], [4.489, 8.409, 10.837], [7.901, 3.94, 2.545], [5.591, 2.167, 2.865], [8.649, 4.495, 5.361], [7.049, 8.48, 8.173], [9.055, 4.078, 9.959], [5.632, 1.242, 0.123], [5.253, 4.553, 4.925], [8.764, 0.144, 9.96], [3.211, 8.046, 2.321], [2.488, 10.912, 10.699], [3.324, 5.342, 7.409], [10.874, 4.972, 7.529], [9.641, 2.298, 7.467], [10.462, 5.69, 2.643]]}}, "structure_relaxed_by_dft": {"cubic_cell_side_angstrom": 10.931, "positions_angstrom": {"B": [[6.478, 3.964, 0.436], [4.604, 10.725, 8.632], [1.425, 7.249, 7.163], [7.433, 8.32, 2.086], [4.586, 10.389, 2.201], [7.979, 8.532, 10.603], [2.351, 0.074, 2.916], [2.962, 2.957, 3.745], [1.84, 0.255, 5.322], [6.181, 6.45, 3.062]], "O": [[3.859, 6.656, 1.004], [1.46, 1.03, 9.586], [4.271, 2.976, 4.112], [5.32, 7.253, 3.852], [7.133, 1.369, 9.892], [10.327, 9.728, 3.171], [5.675, 7.481, 9.487], [1.664, 8.056, 3.119], [3.648, 10.655, 3.199], [9.1, 2.511, 5.453], [4.306, 8.75, 5.692], [9.967, 1.683, 3.138], [0.376, 3.263, 6.771], [6.156, 2.439, 7.66], [4.571, 9.158, 1.622], [0.933, 4.477, 2.409], [3.598, 10.246, 7.861], [5.667, 3.017, 0.989], [8.987, 7.584, 7.823], [5.845, 5.079, 8.157], [8.608, 7.319, 10.444], [10.049, 5.534, 9.252], [2.54, 8.862, 10.361], [6.894, 7.062, 2.065], [3.73, 5.74, 9.477], [1.871, 1.223, 6.264], [0.639, 2.562, 0.676], [1.469, 5.935, 7.464], [7.788, 9.356, 9.528], [0.344, 8.74, 0.915], [4.332, 6.023, 5.863], [8.404, 0.743, 7.812], [9.166, 8.519, 5.326], [2.674, 2.638, 2.438], [5.863, 10.815, 8.045], [9.725, 5.861, 6.025], [9.959, 7.355, 2.694], [5.977, 5.068, 10.724], [10.198, 2.593, 9.318], [7.678, 8.974, 3.246], [7.866, 3.914, 0.577], [6.271, 5.116, 3.267], [5.436, 0.457, 1.873], [8.51, 0.048, 4.619], [0.357, 7.876, 6.594], [2.035, 9.907, 5.708], [6.522, 7.584, 6.379], [7.653, 8.99, 0.911], [1.481, 6.495, 10.849], [2.568, 7.953, 7.425], [10.134, 0.544, 0.05], [6.785, 4.284, 5.879], [3.135, 3.476, 7.007], [0.057, 8.068, 9.397], [2.685, 4.234, 0.376], [9.375, 4.442, 3.521], [1.904, 3.235, 4.631], [7.368, 2.236, 3.444], [4.394, 0.088, 9.958], [1.791, 0.054, 1.678], [8.293, 3.901, 8.005], [1.6, 0.533, 3.992]], "Si": [[0.228, 8.404, 2.512], [9.75, 7.437, 6.347], [5.394, 5.876, 9.484], [1.715, 3.488, 1.419], [6.781, 3.933, 7.449], [8.934, 9.519, 4.089], [1.872, 2.843, 6.313], [3.139, 9.262, 6.676], [6.904, 1.14, 8.288], [2.933, 5.78, 0.016], [9.685, 7.097, 9.247], [8.682, 1.601, 4.171], [0.195, 1.681, 10.277], [5.181, 7.392, 5.536], [1.15, 8.079, 10.605]], "Zn": [[10.761, 0.43, 1.913], [0.011, 3.221, 3.827], [4.451, 8.347, 10.787], [7.816, 3.959, 2.538], [5.522, 2.149, 2.834], [8.592, 4.5, 5.286], [6.955, 8.399, 8.012], [8.942, 3.989, 9.894], [5.65, 1.197, 0.11], [5.158, 4.521, 4.884], [8.726, 0.127, 9.8], [3.441, 7.835, 2.567], [2.484, 10.808, 10.636], [3.31, 5.31, 7.395], [10.761, 4.913, 7.544], [9.6, 2.254, 7.368], [10.458, 5.659, 2.557]]}}, "run_times": ["melt and quench on the learned potential PET-MAD-S 1.6 (with VASP's single points, to correct its pressure), 6 runs (99 to 104 atoms): 2,519 to 3,874 s each on 16 vCPUs (AMD EPYC, Intel Xeon).", "r²SCAN+rVV10 relaxation in VASP, 6 runs (99 to 104 atoms): 767 to 1,402 s each on 16 vCPUs (AMD EPYC, Intel Xeon).", "r²SCAN response to a field in VASP, 4 runs (99 to 104 atoms): 832 to 2,405 s each on 16 vCPUs (AMD EPYC, Intel Xeon).", "r²SCAN+rVV10 force constants in VASP, 4 runs (99 to 104 atoms): 878 to 1,992 s each on 16 vCPUs (AMD EPYC, Intel Xeon).", "r²SCAN+rVV10 elastic constants in VASP, 4 runs (99 to 104 atoms): 1,532 to 3,257 s each on 16 vCPUs (AMD EPYC, Intel Xeon).", "HSE06 levels in VASP, 4 runs (99 to 104 atoms): 125 to 298 s each on 16 vCPUs (AMD EPYC, Intel Xeon).", "r²SCAN optical spectrum in VASP, 4 runs (99 to 104 atoms): 1,178 to 1,957 s each on 16 vCPUs (AMD EPYC, Intel Xeon).", "r²SCAN response to a field in VASP (again, by damped steps, as the Born charges had missed their sum rule) (102 atoms): 1,394 s on 16 vCPUs (Intel Xeon).", "r²SCAN+rVV10 elastic constants in VASP, with no result, 2 runs: 2,158 to 3,106 s each on 16 vCPUs (AMD EPYC, Intel Xeon)."]}